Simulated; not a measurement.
{"property": "capture of carriers at a defect's level", "host": "silicon", "formula": "Si", "space_group": "Fd-3m", "defect": "Au on a site of Si next to an interstitial vanadium (V, which isn't a vacancy)", "symbol": "Au_Si–V_i", "level": "(0/-1)", "series": ["Capture at the levels of Au_Si–V_i in silicon", "Capture at the (0/-1) level of Au_Si in silicon, alone and with a neighbouring defect", "Capture at the (0/-1) level of V_i in silicon, alone and with a neighbouring defect"], "method": "Every value is calculated by DFT, and not measured, in our plane-wave PAW DFT code. Each is under its method's name: the screened hybrid HSE06; DD-r²SCAN, which is r²SCAN with a share of 1/ε∞ = 0.089 of unscreened exact exchange; the middle-range hybrid HISS; or plain r²SCAN, whose gap is too narrow. The cell has 216 sites, on r²SCAN's lattice, with a shifted 2×2×2 k-mesh and smooth cutoffs centred on 360 eV (HSE06 and HISS) and 420 eV (DD-r²SCAN and r²SCAN). Each charge's start came from a search of many sites, shapes and spins in r²SCAN and HSE06, on an earlier build. HSE06 relaxed those starts. To find two states that a downhill path joins, one charge's structure is then given the other charge and relaxed. Each method relaxed both states at those spins, and followed each along the line through the minima, with closed shells kept unpolarised. Lower electronic states were searched for at both minima's structures, and not at the other points. The points take a looser SCF tolerance than the default, which moved a test's energy by under 0.2 meV. Where the carrier leaves its orbital on the defect, the difference of the two curves is extended as a straight line. Levels have Kumagai and Oba's correction (Phys. Rev. B 89, 195205), and count from that method's own band edges. Cross-sections follow Alkauskas, Yan and Van de Walle (Phys. Rev. B 90, 075202), on each method's anharmonic curves. All take HSE06's electron–phonon coupling with the bands within 26 meV of the edge, uncorrected for the cell's charge, and a point charge's Sommerfeld factor at HSE06's harmonic mean mass. That analysis is by our own code. There is no spin–orbit coupling, dispersion term, vibrational entropy or narrowing of the gap by vibrations.", "lab_check": {"result": "This kind missed most of the marks that were set before it was compared with measurements. Only its levels passed. The figures are HSE06's, mostly for Si, Ge and GaN, and no gate oxide or silicon nitride was checked.", "levels": "Passed in HSE06 and DD-r²SCAN, and missed in the other two. 55 of 57 were found, and missed by 0.13 eV on average (10% of the gap), and by up to 0.67. DD-r²SCAN's missed by 0.13, HISS's by 0.18 and r²SCAN's by 0.28. Differences within a host missed by 0.14 eV, which is 90% of their mean size, though those over 0.2 eV had the right sign in 93% of pairs. The only three in oxides (Ga₂O₃ and ZnO) were all about 0.4 eV too shallow (34 to 71% of their depth). HSE06's gaps of GaN and AlN are 8% too narrow, and the other hybrids' 5 to 16% too wide. Oxides' gaps may be further off.", "relaxation_energies": "Missed. 20 were too large by 0.17 eV on average (53% of the measured mean), as an offset and not a factor, and the other hybrids' were larger still. In GaN about 0.07 eV of that comes from how the measured ones are defined. Changes within a host were good to 28%, and those over 0.1 eV had the right sign in 96% of pairs. Ten phonon energies were 37% too low, largely as they leave out the ions beyond the cell.", "light": "Missed. All 16 energies were too low, by 0.45 eV on average (17%; DD-r²SCAN's missed by 12% and HISS's by 11%) and by up to 1.3 in ZnO, though changes over 0.2 eV within a host all had the right sign. Ten widths in GaN were within 11% on average, but their order was unreliable.", "cross_sections": "Missed badly. 30 of 44 got a value. The 16 that release under three times their relaxation energy were off by a median factor of 10, and by up to 10⁵. The other 14 were off by a median factor of about 6,000, and by up to 10¹⁰ or more, nearly all too low, as were all 7 at attractive centres.", "barriers": "Missed. The cross-sections' own had a value for only 11, which missed by 0.02 eV on average, or as much as their size. Of the 16 classical barriers on the curves, 8 were under 0.1 eV, and the rest were 0.12 to 2.3 eV. So a high barrier or a small cross-section here doesn't show that the real capture is slow."}, "known_error": "A random sample, of 69 levels of 25 defects, was repeated in HSE06 in a cell about twice as large, at one k-point. In gaps over 2 eV the levels moved by 0.3% of the gap on average, the relaxation energies by 1.5% of their mean and the barriers by 5% of theirs. In narrower gaps those were 1.3%, 7% and 27%, the last mostly in a few cases. Cross-sections typically moved under twofold, but at worst by over 10⁵ (in Ge). By the later, fuller set of those repeats, about one in nine distances between the minima, and one in seven Huang–Rhys factors, moved by 10% or more. Searching 26 crossings in all coordinates changed their barriers by about 20% of their mean, and lowered 5 by over 0.1 eV. In a small cell, VASP's HSE06 repeated 172 sums of the two relaxation energies to 0.3% of their mean in the wider gaps, and to 0.5% in the narrower. In one more it ended in another electronic state, and was 55% higher. A barrier that rests on an extended curve is rough. Searching 61 defects again, with three times the random moves, found a lower state at 7 of their 183 stable charges (4%).", "definitions": "Q is the mass-weighted distance along the straight line from the higher charge's minimum (x = 0) to the lower's (x = 1). A charge's relaxation energy is its energy at the other's structure above its own minimum. Its phonon energy is from the cell's curvature along Q about that minimum, and its Huang–Rhys factor counts the phonons in its relaxation. A barrier on the curves is the least classical energy at which the two states meet, with the carrier at its band's edge. Tunnelling or a crossing off the line can make a real activation energy far lower, and a repulsive centre's field adds to it. Marcus's is (released − λ)²/4λ, for the mean relaxation energy λ, where the two are within twofold. A capture is inverted if it releases more than the final charge's relaxation energy. Light's energies are vertical ones, between the level and that band's edge. They're given where they lie in the gap and both charges keep the carrier on the defect, and don't show that it glows. A width is at half height, for a Gaussian. It takes one vibration along the line for all those in the cell, and so is narrower than they would give wherever soft and stiff ones both take part. A cross-section is for direct capture by many phonons alone, into one final structure, and is the coefficient over √(3kT/m), with the density-of-states mass. It leaves out capture through excited or hydrogen-like states, other vibrations, Auger capture and light, so a real one can be far larger. The carrier is taken to be in its band, though many oxides trap holes by themselves. A host's atom between the sites, with an empty site beside it, has sometimes just swung aside by about 1 Å, with its bonds whole. A small v is a vacancy.", "notes_with_values_in_HSE06_unless_they_name_another_method": ["Some of these results are doubtful; see the notes after them."], "band_gap_eV": {"HSE06": 1.14, "DD-r²SCAN": 1.15, "HISS": 1.42, "r²SCAN": 0.77}, "level_above_valence_band_eV": {"HSE06": 0.73, "DD-r²SCAN": 0.73, "HISS": 0.89, "r²SCAN": 0.59}, "distance_between_the_minima_u½Å": {"HSE06": 1.5, "DD-r²SCAN": 1.19, "HISS": 1.73, "r²SCAN": 0.76}, "longest_move_of_an_atom_Å": {"HSE06": 0.11, "DD-r²SCAN": 0.09, "HISS": 0.12, "r²SCAN": 0.04}, "states": [{"charge": 0, "net_spin_μB": 2, "structure_in_HSE06": "One V lies between the sites, with 9 Si at 2.43 to 2.76 Å and 1 Au at 2.60 Å. One Au lies on a 4-fold site of Si, with 4 Si at 2.33 to 2.45 Å and 1 V at 2.60 Å. Those two atoms are 2.59 Å apart.", "relaxation_energy_eV": {"HSE06": 0.09, "DD-r²SCAN": 0.07, "HISS": 0.14, "r²SCAN": 0.06}, "phonon_energy_meV": {"HSE06": 20, "DD-r²SCAN": 22, "HISS": 20, "r²SCAN": 29}, "Huang_Rhys_factor": {"HSE06": 4.7, "DD-r²SCAN": 3.3, "HISS": 7.3, "r²SCAN": 2.1}}, {"charge": -1, "net_spin_μB": 3, "structure_in_HSE06": "One V lies between the sites, with 9 Si at 2.49 to 2.72 Å and 1 Au at 2.61 Å. One Au lies on a 4-fold site of Si, with 4 Si at 2.31 to 2.46 Å and 1 V at 2.61 Å. Those two atoms are 2.61 Å apart.", "relaxation_energy_eV": {"HSE06": 0.12, "DD-r²SCAN": 0.09, "HISS": 0.14, "r²SCAN": 0.06}, "phonon_energy_meV": {"HSE06": 22, "DD-r²SCAN": 24, "HISS": 21, "r²SCAN": 31}, "Huang_Rhys_factor": {"HSE06": 5.4, "DD-r²SCAN": 3.9, "HISS": 6.9, "r²SCAN": 2.0}}], "electron_capture": {"reaction": "Au_Si–V_i(0) + e⁻ → Au_Si–V_i(-1)", "centre": "neutral", "energy_released_eV": {"HSE06": 0.41, "DD-r²SCAN": 0.42, "HISS": 0.53, "r²SCAN": 0.19}, "barrier_rests_on_an_extended_curve_in": "HSE06 and DD-r²SCAN", "barrier_on_the_curves_eV": {"HSE06": 0.19, "DD-r²SCAN": 0.26, "HISS": 0.35, "r²SCAN": 0.06}, "Marcus's_barrier_eV": {"HSE06": 0.22, "DD-r²SCAN": 0.34, "HISS": 0.27, "r²SCAN": 0.06}, "emitted_light_eV": {"HSE06": 0.29, "DD-r²SCAN": 0.32, "HISS": 0.39, "r²SCAN": 0.12}, "its_width_at_0_K_eV": {"HSE06": 0.12, "DD-r²SCAN": 0.11, "HISS": 0.12}, "absorbed_light_that_frees_the_carrier_eV": {"HSE06": 0.5, "DD-r²SCAN": 0.49, "HISS": 0.68, "r²SCAN": 0.25}, "doubts_on_the_cross_section": "In HSE06 the capture releases over three times its relaxation energy, where one vibration gives far too little, and other routes usually take over.", "direct_multiphonon_cross_section_at_300_K_cm²": {"HSE06": 4.4e-18, "DD-r²SCAN": 6.3e-19, "HISS": 1.1e-19, "r²SCAN": 6.6e-17}, "its_range_among_the_hybrids_in_decades": 1.6, "in_HSE06": {"coupling_eV_per_u½Å": 0.004, "coupling_taken_at": "Au_Si–V_i(-1)", "Sommerfeld_factor_at_300_K": 1.0, "coefficient_at_300_K_cm³_per_s": 9e-11, "cross_section_cm²": {"150 K": 3.9e-19, "450 K": 1.6e-17}, "its_activation_energy_near_300_K_eV": 0.09}}, "hole_capture": {"reaction": "Au_Si–V_i(-1) + h⁺ → Au_Si–V_i(0)", "centre": "attractive", "energy_released_eV": {"HSE06": 0.73, "DD-r²SCAN": 0.73, "HISS": 0.89, "r²SCAN": 0.59}, "barrier_rests_on_an_extended_curve_in": "HISS and r²SCAN", "barrier_on_the_curves_eV": {"HSE06": "not found, as the level stops moving", "DD-r²SCAN": "not found, as the level stops moving", "HISS": 1.34, "r²SCAN": "1.4 to 2.3, by where the extension begins"}, "Marcus's_barrier_eV": {"HSE06": 0.92, "DD-r²SCAN": 1.26, "HISS": 0.97, "r²SCAN": 1.13}, "emitted_light_eV": {"HSE06": 0.64, "DD-r²SCAN": 0.66, "HISS": 0.74, "r²SCAN": 0.53}, "its_width_at_0_K_eV": {"HSE06": 0.06, "DD-r²SCAN": 0.07, "HISS": 0.12, "r²SCAN": 0.1}, "absorbed_light_that_frees_the_carrier_eV": {"HSE06": 0.85, "DD-r²SCAN": 0.82, "HISS": 1.03, "r²SCAN": 0.65}, "doubts_on_the_cross_section": "An attractive centre often captures much faster through its hydrogen-like states.", "direct_multiphonon_cross_section_at_300_K_cm²": {"HISS": "under 1e-24"}, "in_HSE06": {"coupling_eV_per_u½Å": 0.015, "coupling_taken_at": "Au_Si–V_i(0)", "Sommerfeld_factor_at_300_K": 6.9}}, "agreement_between_methods": {"the_level_lies": {"in the gap's upper half": "HSE06, DD-r²SCAN, HISS and r²SCAN"}, "the_electron's_capture_is": {"inverted": "HSE06, DD-r²SCAN, HISS and r²SCAN"}, "the_hole's_capture_is": {"inverted": "HSE06, DD-r²SCAN, HISS and r²SCAN"}, "range_of_λ_among_the_hybrids_as_percent_of_its_mean": 54}, "atoms_in_HSE06": {"orbital_that_takes_the_carrier": "By Löwdin's projections at x = 0.5 and one k-point, which can make like atoms differ, it has 21% on V1 (mostly d), 13% on Si1 (mostly p), 13% on Si3 (mostly p), 8% on Au1 (mostly d) and 6% on Si2 (mostly p), and 7% on the half of the atoms that is furthest from the defect.", "bonds_and_near_distances_that_change_most_Å_from_0_to_-1": ["Si3–Si2 2.474 → 2.349", "Si2–V1 2.425 → 2.494", "Si10–V1 2.762 → 2.715", "Si12–Si2 2.339 → 2.316", "Si11–Si1 2.342 → 2.320", "Si13–Si12 2.359 → 2.337"], "columns": "atom | place at x = 0, in Å from the defect's middle | move to x = 1, in Å | moments at x = 0 and 1, in μB", "nearest_atoms": ["Au1 | 0.71 0.77 -0.77 | 0.06 -0.03 0.03 | -0.13 -0.02", "V1 | -0.71 -0.77 0.77 | -0.03 0.01 -0.01 | 2.15 2.27", "Si1 | 2.15 2.06 -2.06 | -0.05 0.01 -0.01 | -0.08 -0.02", "Si2 | 0.69 -2.17 2.17 | 0.06 -0.01 0.01 | 0.01 0.09", "Si3 | 2.00 -0.69 0.69 | -0.02 -0.07 0.07 | -0.10 0.02", "Si4 | -0.75 -0.80 -1.97 | 0.01 0.03 0.01 | 0.00 0.02", "Si5 | -0.75 1.97 0.80 | 0.01 -0.01 -0.03 | 0.00 0.02", "Si6 | -2.17 0.70 2.18 | 0.01 0.02 0.00 | 0.07 0.09", "Si7 | -2.17 -2.18 -0.70 | 0.01 0.00 -0.02 | 0.07 0.09", "Si8 | -0.73 -0.74 3.50 | 0.02 0.00 -0.02 | 0.06 0.07", "Si9 | -0.73 -3.50 0.74 | 0.02 0.02 0.00 | 0.06 0.07", "Si10 | -3.47 -0.74 0.74 | 0.01 0.00 0.00 | 0.06 0.07", "Si11 | 0.68 3.35 -3.35 | 0.01 0.03 -0.03 | -0.03 0.00", "Si12 | 2.06 -3.51 3.51 | -0.04 -0.03 0.03 | -0.01 0.02", "Si13 | 0.63 -4.84 4.84 | 0.00 -0.03 0.03 | -0.01 0.01"]}, "curves_in_HSE06": {"columns": "x | Q in u½Å | the cell's energy in eV above its own minimum, of Au_Si–V_i(0) | of Au_Si–V_i(-1). Brackets mark a point that the curve leaves out, as one charge's electrons are changing their state there or before it, and a dash one that wasn't obtained.", "points": ["-5.24 | -7.85 | 2.585 | –", "-3.79 | -5.67 | 1.389 | (2.015)", "-2.44 | -3.65 | 0.592 | (1.160)", "-1.17 | -1.75 | 0.138 | 0.512", "0.00 | 0.00 | 0.000 | 0.119", "0.25 | 0.37 | 0.006 | 0.068", "0.50 | 0.75 | 0.025 | 0.031", "0.75 | 1.12 | 0.056 | 0.008", "1.00 | 1.50 | 0.091 | 0.000", "2.06 | 3.08 | 0.275 | 0.160", "3.01 | 4.50 | (0.745) | 0.639", "3.87 | 5.79 | (1.542) | 1.442", "4.70 | 7.03 | – | 2.649"]}, "host_crystal": {"primitive_cell_Å": ["0.0000 2.7221 -2.7221", "-2.7221 -2.7221 0.0000", "0.0000 2.7221 2.7221"], "supercell_matrix": [[-3, -6, -3], [-3, 0, 3], [-3, 0, -3]], "nearest_image_Å": 16.3, "means_over_directions_in_HSE06": {"optical_permittivity": 11.22, "static_permittivity": 11.2}, "masses_of_one_band_and_valley_in_HSE06": {"electron": {"density_of_states": 0.32, "harmonic_mean": 0.26}, "hole": {"density_of_states": 0.57, "harmonic_mean": 0.22}}}, "notes_on_the_results": {"notes_with_values_in_HSE06_unless_they_name_another_method": ["In HSE06 and DD-r²SCAN the level stops moving along the line before it reaches the valence band. An excited state, which an extended curve may follow, or other motions could still take it there, so this doesn't show that holes are captured slowly.", "In r²SCAN the range of the hole's barrier includes an extension from a point at which two orbitals seem to mix, which tends to be too high."]}, "run_times": ["HSE06 relaxation and search for lower electronic states in our DFT code, 3 runs (217 atoms): 44 to 105 s each on one H100.", "HSE06 in our DFT code: both charges' relaxations, the points of both curves, and the searches for lower electronic states (217 atoms): 507 s on one H100.", "HSE06 relaxation of the perfect supercell, and band edges in the primitive cell, in our DFT code (216 atoms): 15 s on one H200.", "HSE06 electron–phonon couplings with the band edges in our DFT code (217 atoms): 447 s on one H100.", "DD-r²SCAN in our DFT code: both charges' relaxations, the points of both curves, and the searches for lower electronic states (217 atoms): 787 s on one H100.", "DD-r²SCAN relaxation of the perfect supercell, and band edges in the primitive cell, in our DFT code (216 atoms): 18 s on one H100.", "HISS in our DFT code: both charges' relaxations, the points of both curves, and the searches for lower electronic states (217 atoms): 550 s on one H100.", "HISS relaxation of the perfect supercell, and band edges in the primitive cell, in our DFT code (216 atoms): 27 s on one H200.", "r²SCAN in our DFT code: both charges' relaxations, the points of both curves, and the searches for lower electronic states (217 atoms): 2,546 s on 32 vCPUs (AMD EPYC).", "r²SCAN relaxation of the perfect supercell, and band edges in the primitive cell, in our DFT code (216 atoms): 38 s on 32 vCPUs (AMD EPYC)."]}